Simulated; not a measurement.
{"formula": "BaP10", "space_group": "Cmc2_1", "property": "quasiparticle band gap", "method": {"name": "G₀W₀ from r²SCAN, without phonons or spin–orbit coupling, but for the values that name the coupling", "program": "dft", "known_error": "In our tests on 44 semiconductors without heavy atoms, none an oxide, G₀W₀ from r²SCAN missed the measured band gap by 0.15 eV on average, and was more often too wide."}, "notes": ["For the gap with spin–orbit coupling, each band edge is moved as the coupling moves it in r²SCAN.", "The DFT code gives the quasiparticle levels, and our own scripts extrapolate them in plane waves and k-points and interpolate them onto a denser mesh of k-points.", "Coordinates of k are in the reciprocal axes of the conventional cell."], "caution": "Some of these results are doubtful; see the notes after them.", "values": {"band_gap_eV": 2.05, "gap_type": "indirect, but nearly direct", "valence_top_at": "zone-boundary point k = (0.5, 0.5, 0)", "conduction_bottom_at": "near k = (0.33, 0.67, 0)", "least_direct_gap_eV": 2.11, "least_direct_gap_at": "zone-boundary point k = (0.5, 0.5, 0)", "numerical_error_eV": 0.06, "quasiparticle_weight_at_valence_top": 0.75, "quasiparticle_weight_at_conduction_bottom": 0.77, "gap_between_the_same_states_in_r²SCAN_eV": 1.52, "gap_between_the_same_states_with_bare_exchange_eV": 6.9, "band_gap_with_spin_orbit_eV": 2.05, "least_direct_gap_with_spin_orbit_eV": 2.11}, "structure": {"cell": {"a": 6.485, "b": 12.864, "c": 12.119}, "sites": [["Ba", "4a", 0, 0.1868, 0], ["P", "4a", 0, 0.0682, 0.4482], ["P", "4a", 0, 0.0907, 0.726], ["P", "4a", 0, 0.1879, 0.5779], ["P", "4a", 0, 0.3901, 0.4005], ["P", "4a", 0, 0.4087, 0.2234], ["P", "4a", 0, 0.4471, 0.9404], ["P", "8b", 0.2453, 0.3746, 0.8409], ["P", "8b", 0.2496, 0.0228, 0.1906]], "relaxed_in": "r²SCAN", "starting_structure": "a calculated one from the Materials Project"}, "ground_state": {"method": "r²SCAN", "program": "dft", "energy_above_hull_meV_per_atom": 0, "band_gap_eV": 1.47, "magnetic_order": "none"}, "notes_on_the_results": {"notes": ["At their nearest, the two edges' k-points lie 0.18 Å⁻¹ apart.", "Other k-points, in another valley or along a flat band, lie so near an edge in energy that whether the gap is direct is too close to tell. Taken at face value, the valence band is 0.05 eV lower at Γ than at the zone-boundary point k = (0.5, 0.5, 0), and the conduction band is 0.02 eV higher at a point near k = (0, 1, 0.33) than at a point near k = (0.33, 0.67, 0).", "In r²SCAN the valence-band top is at Γ, where G₀W₀'s band is too near its own top to tell which is higher.", "On 32 k-points, with the screening and the empty bands cut off at 100 eV, G₀W₀'s gap is an unconverged 2.03 eV. Extrapolating the mesh, from 12 and 32 points, changes that by −0.01 eV. Extrapolating the basis, by runs with harder PAW files and cutoffs of up to 260 eV on a coarser mesh, and by a remainder that is fitted to higher cutoffs in small cells, changes it by +0.04 eV. An edge lies between the mesh's points, where the correction is interpolated. The numerical error is about ±0.06 eV, mostly from the basis.", "Spin–orbit coupling changes r²SCAN's gap by under 0.02 eV."]}, "run_times": {"this_property": ["G₀W₀@r²SCAN quasiparticle energies with their ground state, 2 runs (22 atoms): 66 s (12 k-points, 1,208 bands, 100 eV screening cutoff) and 78 s (3 k-points, 2,493 bands, 165 eV screening cutoff) on 16 vCPUs (AMD EPYC).", "G₀W₀@r²SCAN quasiparticle energies with their ground state, 2 runs (22 atoms): 2.2 min (32 k-points, 1,208 bands, 100 eV screening cutoff) and 2.7 min (3 k-points, 4,872 bands, 260 eV screening cutoff) on 60 vCPUs.", "G₀W₀@r²SCAN quasiparticle energies with their ground state, 2 runs (22 atoms, 3 k-points): 48 s (1,208 bands, 100 eV screening cutoff) and 91 s (1,295 bands, 105 eV screening cutoff) on 4 vCPUs (AMD EPYC).", "r²SCAN single point with band energies, 2 runs (22 atoms, 24 k-points): 15 s (bands at 5 k-points) and 15 s (bands at 2 k-points) on 4 vCPUs (AMD EPYC).", "r²SCAN+SOC single point with band energies (22 atoms, 24 k-points, with a search for the band edges over many further k-points): 35 s on 16 vCPUs (AMD EPYC).", "Together these used 5.9 vCPU-hours."]}}